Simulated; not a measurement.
{"formula": "Y3Zn4Al7", "space_group": "C2/m", "property": "orbital make-up of the electronic states", "method": {"name": "r²SCAN, with Löwdin's projections of the states", "program": "our DFT code", "known_error": "In our tests on 61 crystals, our DFT code and VASP agreed within 0.05 eV on a centre and 1 point on a share nine times in ten, but another choice of orbitals often changes a share by 10 to 60% of itself, and typically moves a centre by 0.1 eV, or by 0.3 for an early metal's d and 0.7 for a metal's p."}, "notes": ["Our DFT code projects the states on free atoms' orbitals, made orthogonal by Löwdin's method, and our own script averages over energy, so counts and shares are approximate.", "A shell's centre is the mean energy of the middle 80% of its filled states, over all its element's atoms, and its marks are the means around their 10% and 90% points. Its count includes its share of the bonds, so a formally empty shell has one too.", "In our tests against measurement (in arXiv:1505.05245 and arXiv:2007.11150), r²SCAN put the d states of Zn and Cd 1.6 to 3.2 eV too high.", "Energies are from the Fermi level, and states are counted down to −17 eV. A shell may have gaps between its marks, so its centre is a mean and needn't be a level. Weight in a distant band can pull a mark far out, and the centre too.", "Densities of states are of both spins, and are converged to about 5%, except beside narrow peaks and in dips. Those at the Fermi level are averaged over about 0.1 eV, so beside a steep edge they take in its tail.", "The rest of the states lies in shells that aren't named, such as most elements' outer s, or in no orbital, as between the atoms. Most metals' empty p shells aren't projected on, so their neighbours' counts and shares take in part of that weight.", "The d shell of Y is wide enough to take in part of the neighbours' states, so its weight in the filled states and at the Fermi level can be too high."], "structure": {"cell": {"a": 15.805, "b": 4.173, "c": 9.796, "beta": 127.31}, "sites": [["Y", "2a", 0, 0, 0], ["Y", "4i", 0.3159, 0, 0.3101], ["Zn", "4i", 0.1287, 0, 0.8501], ["Zn", "4i", 0.3411, 0, 0.7292], ["Al", "2c", 0, 0, 0.5], ["Al", "4i", 0.1573, 0, 0.4237], ["Al", "4i", 0.3301, 0, 0.9729], ["Al", "4i", 0.4931, 0, 0.7092]], "relaxed_in": "r²SCAN", "starting_structure": "a calculated one from the Alexandria database"}, "values": {"filled_shells": {"Y 4d": {"electrons_per_atom": 2.5, "centre_eV": -2.2, "lower_mark_eV": -6.3, "upper_mark_eV": -0.3}, "Zn 3d": {"electrons_per_atom": 9.9, "centre_eV": -7.83, "lower_mark_eV": -8.1, "upper_mark_eV": -7.6}, "Al 3p": {"electrons_per_atom": 2.5, "centre_eV": -3.28, "lower_mark_eV": -7.5, "upper_mark_eV": -0.9}}, "states_at_the_fermi_level_per_eV_per_atom": 0.38, "mean_states_per_eV_per_atom_in_ranges_from_the_fermi_level": {"−1.5 to 0 eV": 0.41, "−0.3 to 0 eV": 0.37, "0 to 0.3 eV": 0.33, "0 to 1.5 eV": 0.3}, "shares_at_the_fermi_level_percent": {"Y 4d": 48, "Al 3p": 32, "Zn 3d": 1, "the rest": 19}, "states_at_the_fermi_level_per_eV_per_atom_of_its_element": {"Y 4d": 0.84, "Zn 3d": 0.017, "Al 3p": 0.24}}, "ground_state": {"method": "r²SCAN", "program": "our DFT code", "energy_above_hull_meV_per_atom": 17, "magnetic_order": "none"}, "notes_on_the_results": {"notes": ["Within 1.5 eV of the Fermi level the density of states, per eV and atom and averaged over about 0.1 eV, is highest (0.56) at the upper end of that range. Within 1.5 eV of the Fermi level it is lowest (0.18) at +0.85 eV."]}, "run_times": {"this_property": ["Our DFT code, r²SCAN single point with density of states (14 atoms, 9×9×9 k-mesh, 17×17×17 k-mesh for the density of states): 1.9 min on 16 vCPUs (AMD EPYC)."]}}